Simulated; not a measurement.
{"formula": "Y3Au4Zn4", "space_group": "Immm", "property": "Bader charges", "method": {"name": "r²SCAN, with Bader's analysis of the density", "program": "our DFT code", "known_error": "In our tests on over 100 crystals, our DFT code's and VASP's mean charges of an element differed by 0.01 e in the median, and by about 0.3 e at most, in perchlorates, where our DFT code's match a calculation with all the electrons."}, "notes": ["Sites are numbered by element in the order of the structure's list, and are given only where an element's atoms differ by 0.05 e or more.", "A Bader charge is not an oxidation state: in a salt it's usually smaller, and in an alloy it also counts how the atoms share the space.", "Our own script averages the atoms' charges, and gives any maximum of the density on a bond between two like atoms of a non-metal or metalloid to those atoms.", "Electrons between the atoms, as in an electride, count as an atom's unless the density has a maximum there.", "The values leave out spin–orbit coupling."], "structure": {"cell": {"a": 3.622, "b": 4.402, "c": 27.653}, "sites": [["Y", "2a", 0, 0, 0], ["Y", "4j", 0.5, 0, 0.3557], ["Au", "4i", 0, 0, 0.4497], ["Au", "4j", 0.5, 0, 0.1884], ["Zn", "4i", 0, 0, 0.2576], ["Zn", "4j", 0.5, 0, 0.0957]], "relaxed_in": "r²SCAN", "starting_structure": "a calculated one from the Alexandria database"}, "values": {"mean_charges_e": {"Y": 1.79, "Au": -1.38, "Zn": 0.03}, "charges_of_unlike_sites_e": {"Zn1": 0.24, "Zn2": -0.17}, "mean_basin_volumes_Å3": {"Y": 15.7, "Au": 26.9, "Zn": 16.4}}, "ground_state": {"method": "r²SCAN", "program": "our DFT code", "energy_above_hull_meV_per_atom": 19, "magnetic_order": "none"}, "run_times": {"this_property": ["Our DFT code, r²SCAN single point with Bader charges (11 atoms, 392 k-points): 53 s on 4 vCPUs (AMD EPYC)."]}}